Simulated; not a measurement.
{"formula": "Ce3Ga3Ge2O10S3", "space_group": "P-62c", "property": "relaxed structure and ground state", "method": {"name": "PBE", "program": "The DFT code and perhaps", "in_general": "The crystal is relaxed with density functional theory in a plane-wave PAW code, using PBE, a GGA functional, with spin. DFT starts from a learned potential's guess (PET-MAD or PET-OMat) where that lies near the starting structure, and from the starting structure too where the guess goes far. A few collinear magnetic orders are tried wherever a moment survives, and the relaxation keeps the starting symmetry unless such an order lowers it. All this is at 0 K, for perfectly ordered crystals, without zero-point energy, spin–orbit coupling, a Hubbard U or long-range dispersion forces.", "caveats": ["The starting structure is from Yan et al., Dalton Transactions, 2025, doi:10.1039/d5dt01100k."]}, "notes": ["Ce's 4f electrons are in the valence. Functionals often place such levels poorly, and we haven't tested PBE on them."], "caution": "Some of these results are doubtful; see the notes after them.", "structure": {"cell": {"a": 10.218, "c": 7.457}, "sites": [["Ce", "6h", 0.0254, 0.3844, 0.25], ["Ga", "6g", 0.8109, 0, 0], ["Ge", "4f", "1/3", "2/3", 0.0087], ["O", "2c", "1/3", "2/3", 0.25], ["O", "6g", 0.1783, 0, 0], ["O", "12i", 0.1585, 0.5047, 0.5362], ["S", "6h", 0.0209, 0.6941, 0.25]], "relaxed_in": "PBE", "starting_structure": "a measured one, from a paper's table", "before_relaxation": {"space_group": "P-62c", "cell": {"a": 10.099, "c": 7.474}, "sites": [["Ce", "6h", 0.0232, 0.3805, 0.25], ["Ga", "6g", 0.8097, 0, 0], ["Ge", "4f", "1/3", "2/3", 0.0131], ["O", "2c", "1/3", "2/3", 0.25], ["O", "6g", 0.177, 0, 0], ["O", "12i", 0.1599, 0.5038, 0.5337], ["S", "6h", 0.014, 0.6902, 0.25]]}}, "values": {"volume_Å3_per_atom": 16.06, "density_g_per_cm3": 5.08, "formation_energy_eV_per_atom": -2.076, "band_gap_eV": 0.12, "magnetic_order": "ferromagnetic", "net_spin_moment_μB_per_formula_unit": 3.0, "largest_atomic_spin_moment_μB": 0.92}, "notes_on_the_results": {"notes": ["Relaxed Ce₃Ga₃Ge₂O₁₀S₃: space group P-62c, 42 atoms in the primitive cell, 16.06 Å³ per atom, 5.08 g/cm³", "Neighbours: Ce has 7 O at 2.34 to 3.02 Å and 2 S at 3.19 and 3.20 Å [1 more S at 3.90 Å]. Ga has 2 O at 1.88 Å (114° apart) and 2 S at 2.28 Å [GaO₂S₂ tetrahedron, angles 104 to 114°]. Ge has 4 O (3 at 1.76 and 1 at 1.80 Å) [GeO₄, with angles of 101 and 116°]. O1 has 2 Ge at 1.80 Å (180° apart) and 3 Ce at 3.02 Å. O2 has 2 Ga at 1.88 Å (126° apart) and 2 Ce at 2.73 Å. O3 has 1 Ge at 1.76 Å and 2 Ce at 2.34 and 2.50 Å. S has 2 Ga at 2.28 Å (110° apart) and 2 Ce at 3.19 and 3.20 Å. The shortest Ga–Ga distance is 3.35 Å, Ce–Ge 3.52 Å, Ge–Ge 3.60 Å, Ce–Ga 3.69 Å and Ce–Ce 3.76 Å.", "Formation energy: −2.076 eV per atom, from fcc Ce (space group Fm-3m), α-Ga (space group Cmce), Ge (space group Fd-3m), O₂ molecules and orthorhombic S₈ (space group Fddd).", "Magnetism: undecided, since the lowest states are too close to rank with confidence. One has a net moment of 1.0 μB per formula unit, and the results here are for another, which is ferromagnetic, with a net moment of 3.00 μB per formula unit (μ₀M = 0.104 T). The moments within atomic spheres, whose radii are about 0.4 of each atom's shortest bond and so grow with it, are Ce 0.92 μB.", "This is the lowest state found from 17 collinear starts. On the structure to which parallel spins first relaxed, rougher runs with fewer k-points give the states these energies in meV per Ce, by the share of Ce–Ce pairs that are opposed: half at 3.74 Å, none at 5.25 Å and none at 5.95 Å, −34; half at 3.74 Å, none at 5.25 Å and 2/3 at 5.95 Å, −34; half at 3.74 Å, 2/3 at 5.25 Å and none at 5.95 Å, −34; parallel, 0; all at 3.74 Å, none at 5.25 Å and none at 5.95 Å, +31. With the full k-points, the best other state (none at 3.74 Å, 2/3 at 5.25 Å and 2/3 at 5.95 Å) lies 0.5 meV per Ce higher. Relaxing this state failed or led to another, so its structure is not its own minimum. The list leaves out further states, from +1.5 up.", "Parallel spins gain 35 meV per Ce by a distortion that changes the crystal's symmetry, to which an opposed order led, and the comparison allows for that. Much of that gain may come from another filling of the f orbitals, and not from the atoms' moves.", "The list is from before parallel spins gained 35 meV per Ce, so its differences hold much of that gain, and aren't couplings of the spins.", "Band gap (PBE): 0.12 eV. Whether it is direct is left open, since the calculated cell is nearly 2 copies of a smaller one, whose bands it folds together."]}, "run_times": {"this_calculation": ["The learned potential PET-MAD, first guess at the structure, which DFT may not use (42 atoms): 15 s on 4 vCPUs (AMD EPYC).", "PBE single point, 3 runs (42 atoms): from 73 s (36 k-points, light settings) to 5.6 min (36 k-points, spin-polarised, light settings) on 4 vCPUs, summing to 10 min.", "PBE single point, 29 runs (spin-polarised): from 91 s (42 atoms, 4×4×4 k-mesh, light settings) to 49 min (84 atoms, 100 k-points) on 16 vCPUs, summing to 5.1 h.", "PBE single point, 4 runs (84 atoms, spin-polarised): from 15 min (18 k-points, light settings) to 69 min (100 k-points) on 32 vCPUs, summing to 2.3 h.", "PBE relaxation, 6 runs (spin-polarised): from 11 min (42 atoms, 80 k-points, 9 steps) to 6.6 h (84 atoms, 100 k-points, 4 steps) on 16 vCPUs, summing to 10 h.", "PBE relaxation (84 atoms, 100 k-points, spin-polarised, 6 steps): 2.1 h on 32 vCPUs (AMD EPYC).", "PBE relaxation, with its SCF unconverged (84 atoms, 100 k-points, spin-polarised): 1.8 h on 16 vCPUs (AMD EPYC).", "PBE relaxation, out of memory (84 atoms, 100 k-points, spin-polarised): 2 s on 32 vCPUs (AMD EPYC).", "PBE relaxation, unfinished (84 atoms, 100 k-points, spin-polarised): 20 h on 16 vCPUs (AMD EPYC).", "PBE single point with band energies, 4 runs (42 atoms, 80 k-points, spin-polarised): from 2.4 min (bands at 3 k-points) to 17 min (bands at 51 k-points) on 16 vCPUs, summing to 37 min.", "Together these used 750 vCPU-hours."]}}